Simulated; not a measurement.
{"formula": "CaMoO4", "space_group": "I4_1/a", "property": "the electronic and static permittivities, Born charges and optical vibrations at Γ", "method": {"name": "the dielectric response, starting from the crystal as relaxed in HSE06+D3", "program": "our DFT code", "run_in": "HSE06+D3", "as_run": ["Our DFT code calculated the response to a field and the vibrations at Γ by perturbation theory in HSE06+D3, for the relaxed crystal. The force constants come from a coarser k-mesh than usual, and are corrected by the change that r²SCAN shows between the two."], "by_quantity": ["birefringence: HSE06+D3, of the electrons alone, at long wavelengths; in size", "refractive index: HSE06+D3, of the electrons alone, at long wavelengths"], "in_general": "Perturbation theory gives the electronic permittivity and, except in most magnets, the Born charges. Where it can't take the ground state's functional, another stands in. Harmonic vibrations give the ions' part. Against measurements, r²SCAN's electronic permittivity was typically 5% off (HSE06's 2%), at worst 31% high or 66% low, and the top frequency 3%. Across 120 crystals, r²SCAN's static permittivity was typically 4% off below 20, and 21% above. Our DFT code gives the electrons' response and force constants. A repeat uses VASP. Our own scripts take slopes where runs give only forces or Berry phases, impose symmetry and sum rules, find the modes, and apply Gonze and Lee's formulas."}, "notes": ["Our DFT code calculated the response to a field and the vibrations at Γ by perturbation theory in HSE06+D3, for the relaxed crystal. The force constants come from a coarser k-mesh than usual, and are corrected by the change that r²SCAN shows between the two."], "structure": {"origin_choice": 2, "cell": {"a": 5.181, "c": 11.296}, "sites": [["Ca", "4a", 0, 0.25, 0.125], ["Mo", "4b", 0, 0.25, 0.625], ["O", "16f", 0.15, 0.0075, 0.7096]], "relaxed_in": "HSE06+D3", "starting_structure": "a measured one from the Crystallography Open Database"}, "values": {"electronic_permittivity": 3.58, "static_permittivity": 10.7, "refractive_index": 1.891, "birefringence": 0.002, "lowest_optical_vibration_at_Γ_in_cm⁻¹": 115, "highest_vibration_at_Γ_without_the_longitudinal_shift_in_cm⁻¹": 936, "highest_vibration_at_Γ_with_the_longitudinal_shift_in_cm⁻¹": 954}, "notes_on_the_results": {"notes": ["Electronic permittivity ε∞, with the ions held: 3.57 in the plane of a and b and 3.58 along c, with a mean of 3.58. Well below the gap and above the vibrations, the mean gives a refractive index of 1.891, and the birefringence is 0.002, with the higher index for a field along c.", "Born charges in e, as means over directions: Ca +2.85, Mo +4.74, O −1.90 (principal values −3.40, −1.22 and −1.07).", "Static permittivity, with the ions free and the cell held: 11.4 in the plane of a and b and 9.24 along c, with a mean of 10.7. Of the 7.08 that the ions add to the mean, 2.78 comes from the vibration at 211 cm⁻¹ (kinetic energy 75% Ca and 15% Mo), 1.13 from that at 154 cm⁻¹ (95% O) and 1.09 from that at 254 cm⁻¹ (81% O and 13% Ca). The polar vibrations' mean frequency, weighted by what each adds and taken over inverse squares, is 222 cm⁻¹.", "Optical vibrations at Γ, without the longitudinal shift, run from 115 to 936 cm⁻¹, and number 33. The lowest one's kinetic energy is 72% Mo and 24% O, and the highest one's 100% O. With the field that a long polar wave brings, the highest frequency in any direction is 954 cm⁻¹, and that vibration's kinetic energy is 78% O and 21% Mo."]}, "run_times": {"this_calculation": ["Our DFT code, HSE06+D3 DFPT Γ-point phonons with their ground state (12 atoms, 32 k-points): 17 min on 16 vCPUs (Intel Xeon).", "Our DFT code, r²SCAN DFPT Γ-point phonons with their ground state, 2 runs (12 atoms): 1.7 min (32 k-points) and 2.0 min (75 k-points) on 16 vCPUs (Intel Xeon).", "Our DFT code, HSE06 single point (12 atoms, 16 k-points): 9 s on 16 vCPUs (Intel Xeon).", "Our DFT code, HSE06 DFPT permittivity and Born charges with their ground state (12 atoms, 16 k-points): 5.4 min on 16 vCPUs (Intel Xeon).", "Together these used 7.1 vCPU-hours."]}}